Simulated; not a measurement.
{"title": "HF breaking the Ge–Ge back bond of (*Ge)₂GeF₂, on Ge(100)-(2×1), with one F on each dimer atom (after 1 F₂)", "sort": "cleavage of a back bond", "process": "chemical etching, by neutral molecules or atoms in a vacuum, with no ions, light or solvent", "equation": "(*Ge)₂GeF₂ + HF(g) → (*Ge)GeF₃ + *GeH", "notation": "A star marks an atom that is bound to the rest of the solid, a dot a dangling bond, and (g) one molecule or atom in the gas.", "surface": "Ge(100)-(2×1), with one F on each dimer atom. It was made from the H-ended face, with F in place of each H. The surface had already been through (*Ge)₂(*GeF)GeF + F₂(g) → (*Ge)₂GeF₂ + *GeF₂. Each earlier step gave the lowest such product that a search found, whatever its barrier.", "molecules": ["HF, hydrogen fluoride"], "series": [{"series": "A molecule breaks one of a surface atom's bonds (the proton's relay: none; the surface: Ge(100)-(2×1), with one F on each dimer atom; the site: 1; the bond: to *Ge (a back bond); the atom's end groups: F₂; the atom's bonds to the solid: 2; the earlier steps: 1 × F₂)", "what_changes": "the etchant", "here": "HF"}, {"series": "A molecule breaks one of a surface atom's bonds (the etchant: HF; the proton's relay: none; the atom's end groups: F₂; the atom's bonds to the solid: 2; the earlier steps: 1 × F₂; the kind of bond: one to the solid)", "what_changes": "the surface and its site, and where an atom has unlike bonds the one that breaks", "here": "Ge(100)-(2×1), with one F on each dimer atom; site 1; (*Ge)₂GeF₂; bond to *Ge (a back bond)"}, {"series": "A molecule breaks one of a surface atom's bonds (the etchant: HF; the proton's relay: none; the surface: Ge(100)-(2×1), with one F on each dimer atom; the site: 1; the atom's end groups at first: F; the kind of bond: one to the solid; the earlier steps' gas: F₂)", "what_changes": "the number of earlier steps on that atom, and where an atom has unlike bonds the one that breaks", "here": "1, (*Ge)₂GeF₂, bond to *Ge (a back bond)"}, {"series": "A molecule breaks one of a surface atom's bonds (the etchant: HX; the proton's relay: none; the surface: Ge(100)-(2×1), with one X on each dimer atom; the site: 1; the bond: to *Ge (a back bond); the atom's end groups: X₂; the atom's bonds to the solid: 2; the earlier steps: 1 × X₂)", "what_changes": "the halogen X", "here": "F"}], "method": {"slab": "The slab was cut from the bulk crystal, with 7 atomic layers and an H-capped back. The lowest 2 layers and their H are held. For this record DFT relaxed all but the 32 held atoms of the slab's 82 (Ge₅₆H₁₆F₁₀), in a periodic cell of 11.31 by 11.31 Å at 90° (1.28 nm²) that is 25 Å high. The cell's sides and the held atoms' places were set beforehand, with our DFT code, another plane-wave PAW code.", "dft": "Plane-wave PAW DFT in VASP 6.6.1, with a cutoff of 500 eV, a 2×2 mesh of k-points shifted from Γ by 0.5 and 0.5 of a step, Gaussian smearing of 0.01 eV and a dipole correction. Each gas is one molecule in a box, at the same cutoff. The PAW datasets are VASP's F_GW_new, Ge_GW, Ge_d and H_GW, whose projectors are applied in real space on slabs. Of an element's two, the one with the d shell as valence is for its atoms in the bonds that the search named, those that leave, those bound to N, O or F before the step, and a gas's. Structures were converged on r²SCAN+rVV10's own forces, to 0.045 eV/Å unless a doubt says otherwise, by our optimiser, in which a learned potential only chooses the next point. Each energy is then a single point from a fresh start, with its total moment held at a whole number. Where a closed shell on a slab had orbitals that polarise easily, or a narrow gap, a start with opposed moments was tried too, and a triplet if that won, if the gap was narrow or, in r²SCAN+rVV10, if one atom had filled and empty levels close together. A molecule with a small gap was tried at other total moments. Other methods began from r²SCAN+rVV10's moments, and on a slab kept an open shell's total. The lowest state is given, and that search can miss a lower one. The values in HSE06-D3(BJ), rev-vdW-DF2 and RPBE are such single points on r²SCAN+rVV10's structures, and not those methods' own minima or saddles. RPBE has no dispersion term, so can put a state that dispersion binds, as it does a large adsorbed molecule, far too high. Short launches in RPBE start each run, seed its spins, and print the charges of r²SCAN+rVV10's orbitals, which they then hold still. Their energies and forces, of which VASP can warn, aren't used. HSE06's exact exchange is on VASP's coarser grid (PRECFOCK = Fast), which by an estimate puts about 1% of such cases off by 0.02 to 0.05 eV, or over 10% of a small value.", "search": "Paths were searched with the potential PET-MAD (PET-MAD-S 1.6, learned from r²SCAN without spin), with D3(BJ) added. From 2 choices of reacting atoms it relaxed 112 poses with the bonds half made, tried to climb from 16 of them to saddles, and drove the bonds from 10 other starts, and found 23 paths, repeats included. 4 of the lowest paths were then tried in DFT. The record gives one that runs downhill from the gas if there is one, and otherwise the lowest, preferring those without side reactions. Each saddle has a negative curvature in DFT, and was followed down on both sides. A lower path, or another reaction altogether, may exist. Any barrier between the gas and the path's start wasn't searched for in DFT. Beside those counts, a second search from 36 new starts, with another learned potential, offered DFT two further paths. The path that is given came from it. The lowest product was also sought by a second search, from new starts.", "clusters": "A value “on a cluster” is the slab's in HSE06-D3(BJ), plus the named method's less HSE06-D3(BJ)'s on H14F4Ge7, which is cut from each structure around the reacting atoms, with H on its 13 cut bonds. A gas is its own cluster. Those runs are PySCF's, all-electron and scalar-relativistic (X2C), with density fitting and no counterpoise correction. The functionals are in x2c-TZVPPall with added diffuse functions, and the VV10 and rVV10 terms are evaluated on densities that were converged without them. Whatever the cluster leaves out, such as most of a molecule's binding by dispersion, stays the hybrid's. As a test of the cut, the change from r²SCAN+rVV10 to HSE06-D3(BJ) in the barrier differs by 0.07 eV between cluster and slab, or 4% of that value. In six steps of deposition, ωB97M-V's values on a cluster lay a mean 0.07 eV (6%) from its values on the whole slab in our DFT code, mostly binding more, and 0.19 eV (25%) for one adsorption.", "zero_point_terms": "They are harmonic, from the vibrations of 10 atoms at and around the reacting bonds, with all the others held. DFT's are from central differences of 0.03 Å, which soften the turning of an X–H, so that a free H₂'s or HF's reads up to about 200i cm⁻¹. "}, "known_errors": ["Where 17 saddles from the same search were set against experiments, mostly for small molecules on silicon and metals, r²SCAN+rVV10's energy from the gas was off by 0.38 eV on average (70% of their mean size), and too low in 16. Against seven measured activation energies of eliminations from silanes, halodisilanes and germanes in the gas, r²SCAN+rVV10 with zero-point terms was off by 0.18 eV on average (8%), and missed our mark on the changes between like reactions (0.28 eV off, or about 100% of their mean size). On those molecules ωB97M-V (7%) and CCSD(T) (5%) met our marks. The highest step of one atom's removal didn't predict the measured activation energies of eight whole etches of Si and SiO₂, and missed our mark. Three of those, all by halogens or their atoms, had a stage for which no path to a stable product was found, and the other five were off by 0.8 eV on average (about 80%). These checks, and any counts of repeated searches, are from calculations in our DFT code, another code. The quickest 26 of 28 steps that were searched afresh in both codes had the same sort of outcome, though in one a search found only a part of the path. Their r²SCAN+rVV10 barriers and other energies differed by a mean 0.018 eV (under 2%), and by at most 0.05 eV but for two reaction energies (0.13 and 0.28 eV), whose searches probably found different products. The other 2 weren't compared.", "In a random 44 steps with a whole barrier, a harder search from another seed moved that by a mean 0.04 eV (3%), and lowered no highest saddle by over 0.05 eV, but in two it found only a barrier 0.3 or 0.5 eV (5 or 48%) higher. Of eight with a partial or stray path, it lowered one by 1.05 eV (75% of those barriers' mean). Of 11 with no barrier, it gave a saddle in one. ", "Energies are electronic ones, extrapolated to no smearing, with no zero-point, thermal or entropy terms and no spin–orbit coupling. They hold for this slab and coverage, and the slab's size wasn't varied for this case.", "A surface that earlier steps prepared may not be in its lowest form. "], "reacting_bonds": {"mechanism_searched": "The reacting Ge atom gains F, and the Ge atom from which it parts gains H.", "site_and_mechanism": "directly", "bonds_to_form": ["Ge49–F83", "Ge41–H84"], "bonds_to_break": ["F83–H84", "Ge49–Ge41"]}, "outcome": "One saddle was found on the path.", "values": [{"quantity": "barrier", "definition": "The energy of the saddle less that of the path's start.", "eV": {"r²SCAN+rVV10": 1.76, "HSE06-D3(BJ)": 1.81, "rev-vdW-DF2": 1.47, "RPBE": 1.33, "ωB97M-V on a cluster": 1.83}, "agreement": "The slab's 3 methods with dispersion span 0.34 eV, or 19% of r²SCAN+rVV10's value.", "zero_point_term_to_add_eV": {"r²SCAN+rVV10": -0.04}}, {"quantity": "saddle's energy from the gas", "definition": "The energy of the saddle less that of the reactants apart. It's negative where the saddle lies below the gas's level.", "eV": {"r²SCAN+rVV10": 1.19, "HSE06-D3(BJ)": 1.37, "rev-vdW-DF2": 1.01, "RPBE": 1.25, "ωB97M-V on a cluster": 1.34}, "agreement": "The slab's 3 methods with dispersion agree on the sign, and span 0.36 eV, or 30% of r²SCAN+rVV10's value. RPBE, without dispersion, has the same sign as r²SCAN+rVV10.", "zero_point_term_to_add_eV": {"r²SCAN+rVV10": 0.03}}, {"quantity": "reverse barrier", "definition": "The energy of the saddle less that of the path's end.", "eV": {"r²SCAN+rVV10": 1.22, "HSE06-D3(BJ)": 1.19, "rev-vdW-DF2": 0.89, "RPBE": 0.83, "ωB97M-V on a cluster": 1.35}, "agreement": "The slab's 3 methods with dispersion span 0.33 eV, or 27% of r²SCAN+rVV10's value.", "zero_point_term_to_add_eV": {"r²SCAN+rVV10": 0.02}}, {"quantity": "adsorption energy", "definition": "The energy of the path's start less that of the reactants apart. It's negative where the gas binds, before it reacts. Only places near the reacting sites were searched.", "eV": {"r²SCAN+rVV10": -0.57, "HSE06-D3(BJ)": -0.44, "rev-vdW-DF2": -0.46, "RPBE": -0.07, "ωB97M-V on a cluster": -0.49}, "agreement": "The slab's 3 methods with dispersion agree on the sign, and span 0.13 eV, or 23% of r²SCAN+rVV10's value. RPBE, without dispersion, has the same sign as r²SCAN+rVV10.", "zero_point_term_to_add_eV": {"r²SCAN+rVV10": 0.07}}, {"quantity": "reaction energy", "definition": "The energy of the path's end less that of the reactants apart. It's negative where the step releases energy. The product is the minimum in which this path ends, and may not be the lowest.", "eV": {"r²SCAN+rVV10": -0.03, "HSE06-D3(BJ)": 0.17, "rev-vdW-DF2": 0.12, "RPBE": 0.42, "ωB97M-V on a cluster": -0.02}, "agreement": "The slab's 3 methods with dispersion lie on both sides of zero, and span 0.20 eV.", "zero_point_term_to_add_eV": {"r²SCAN+rVV10": 0.01}}], "rate_constants": {"about": "log₁₀ of rates in s⁻¹ over one saddle at one site, by harmonic transition-state theory. Each takes its method's energies, and r²SCAN+rVV10's quantum vibrations of the atoms that the zero-point terms cover, with those under 50 cm⁻¹ raised to that. The spread is that of the methods with dispersion. It isn't the whole error, since tunnelling, other paths, anharmonic motion and the other atoms' entropy are left out. None is given where a barrier is too low for the theory, or from a molecule that the method binds by under 3kT. They haven't been checked against measurements, and aren't rates of growth or etching.", "tables": [{"of": "From the gas over the saddle. It's for a free site and an ideal gas at 1 Torr, and holds while adsorbed molecules mostly desorb again. None is given where they would mostly fill the site. ", "rates": [{"celsius": 25, "log10_per_second": {"r²SCAN+rVV10": -17.3, "HSE06-D3(BJ)": -20.3, "rev-vdW-DF2": -14.3, "RPBE": -18.4, "ωB97M-V on a cluster": -19.8}, "spread_in_decades": 6.0}, {"celsius": 250, "log10_per_second": {"r²SCAN+rVV10": -8.4, "HSE06-D3(BJ)": -10.1, "rev-vdW-DF2": -6.7, "RPBE": -9.0, "ωB97M-V on a cluster": -9.8}, "spread_in_decades": 3.4}, {"celsius": 600, "log10_per_second": {"r²SCAN+rVV10": -3.6, "HSE06-D3(BJ)": -4.6, "rev-vdW-DF2": -2.5, "RPBE": -3.9, "ωB97M-V on a cluster": -4.4}, "spread_in_decades": 2.1}]}, {"of": "From the path's start over the saddle. The molecule can desorb instead, so this doesn't rank gases by how readily they react. ", "rates": [{"celsius": 25, "log10_per_second": {"r²SCAN+rVV10": -16.4, "HSE06-D3(BJ)": -17.2, "rev-vdW-DF2": -11.5, "RPBE": null, "ωB97M-V on a cluster": -17.5}, "spread_in_decades": 6.0}, {"celsius": 250, "log10_per_second": {"r²SCAN+rVV10": -3.7, "HSE06-D3(BJ)": -4.1, "rev-vdW-DF2": -0.9, "RPBE": null, "ωB97M-V on a cluster": -4.3}, "spread_in_decades": 3.4}, {"celsius": 600, "log10_per_second": {"r²SCAN+rVV10": 3.1, "HSE06-D3(BJ)": 2.8, "rev-vdW-DF2": 4.8, "RPBE": null, "ωB97M-V on a cluster": 2.7}, "spread_in_decades": 2.1}]}, {"of": "Backwards from the path's end over the saddle. ", "rates": [{"celsius": 25, "log10_per_second": {"r²SCAN+rVV10": -8.1, "HSE06-D3(BJ)": -7.6, "rev-vdW-DF2": -2.4, "RPBE": -1.5, "ωB97M-V on a cluster": -10.3}, "spread_in_decades": 7.9}, {"celsius": 250, "log10_per_second": {"r²SCAN+rVV10": 1.3, "HSE06-D3(BJ)": 1.5, "rev-vdW-DF2": 4.5, "RPBE": 5.0, "ωB97M-V on a cluster": 0.0}, "spread_in_decades": 4.5}, {"celsius": 600, "log10_per_second": {"r²SCAN+rVV10": 6.2, "HSE06-D3(BJ)": 6.4, "rev-vdW-DF2": 8.2, "RPBE": 8.5, "ωB97M-V on a cluster": 5.5}, "spread_in_decades": 2.7}]}]}, "notes": ["A separate search over sites and conformers found no product of this equation alone that lies more than 0.05 eV below this path's."], "states": {"about": "All of these are r²SCAN+rVV10's, unless a key names another method. An atom's number is its place in the cell, and a bonded neighbour is any atom within about 1.3 times the sum of the covalent radii, which at a saddle can be a mere contact. Energies count from the surface before the step, with any arriving gas far away. An imaginary wavenumber is from DFT's curvature along a direction that the optimiser's model gave, so its size is roughly a lower limit. Stiff vibrations are the harmonic ones above 1300 cm⁻¹, of the atoms around the reacting bonds alone. A slab's gap and edges are those of the whole thin slab at its k-points, surface states and underside included, so they aren't the material's own. Those points omit Γ, so they can overstate even the slab's gap, and serve only to compare states. Where a molecule has no bound empty level, its LUMO is a state of its box. The dipole is the whole cell's, and is positive where its positive end is on top. Bader's charges are left out where their basins were doubtful, and on a slab with covalent bonds between like atoms, where their signs can mislead. Hirshfeld's are on another scale, and are usually several times smaller. ", "in_order": [{"state": "the surface before the step", "is": "a minimum", "lengths_Å": {"Ge49–Ge41": 2.42}, "bonded_neighbours_Å": {"Ge41": "Ge49 2.42, Ge56 2.45, Ge33 2.45, Ge36 2.45", "Ge49": "F73 1.73, F81 1.78, Ge41 2.42, Ge42 2.42"}, "hirshfeld_charges_e": {"Ge41": -0.01, "Ge49": 0.36}, "gap_eV": {"r²SCAN+rVV10": 1.36, "HSE06-D3(BJ)": 1.75}, "band_edges_from_the_vacuum_eV": {"r²SCAN+rVV10": {"highest_filled": -7.32, "lowest_empty": -5.97}, "HSE06-D3(BJ)": {"highest_filled": -7.62, "lowest_empty": -5.87}}, "dipole_e_Å": -1.81}, {"state": "the arriving gas", "is": "a molecule of HF", "lengths_Å": {"F83–H84": 0.92}, "stiff_vibrations_per_cm": [4055], "bonded_neighbours_Å": {"F83": "H84 0.92", "H84": "F83 0.92"}, "hirshfeld_charges_e": {"F83": -0.22, "H84": 0.22}, "homo_lumo_gap_eV": {"r²SCAN+rVV10": 9.72, "HSE06-D3(BJ)": 10.73}}, {"state": "the path's start", "is": "a minimum", "energy_eV": -0.57, "lengths_Å": {"Ge49–F83": 3.2, "Ge41–H84": 3.27, "F83–H84": 0.94, "Ge49–Ge41": 2.44}, "stiff_vibrations_per_cm": [3617], "bonded_neighbours_Å": {"Ge41": "Ge56 2.43, Ge49 2.44, Ge36 2.46, Ge33 2.46", "Ge49": "F81 1.72, F73 1.79, Ge41 2.44, Ge42 2.44", "F83": "H84 0.94", "H84": "F83 0.94"}, "hirshfeld_charges_e": {"Ge41": 0.01, "Ge49": 0.36, "F83": -0.17, "H84": 0.17}, "gap_eV": {"r²SCAN+rVV10": 1.36, "HSE06-D3(BJ)": 1.75}, "dipole_e_Å": -1.67}, {"state": "the saddle", "is": "a saddle", "energy_eV": 1.19, "lengths_Å": {"Ge49–F83": 2.27, "Ge41–H84": 2.45, "F83–H84": 0.95, "Ge49–Ge41": 3.93}, "angles_deg": {"H84–F83–Ge49": 110, "Ge41–Ge49–F83": 52, "F83–H84–Ge41": 125, "Ge49–Ge41–H84": 44}, "imaginary_wavenumber_per_cm": 271, "stiff_vibrations_per_cm": [3554], "bonded_neighbours_Å": {"Ge41": "Ge36 2.46, Ge56 2.47, Ge33 2.48", "Ge49": "F81 1.71, F73 1.73, F74 2.04, F83 2.27, Ge42 2.53", "F83": "H84 0.95, Ge49 2.27", "H84": "F83 0.95"}, "hirshfeld_charges_e": {"Ge41": -0.07, "Ge49": 0.5, "F83": -0.09, "H84": 0.18}, "gap_eV": {"r²SCAN+rVV10": 1.2, "HSE06-D3(BJ)": 1.56}, "dipole_e_Å": -1.6, "other_bonds_since_the_reactants": "Ge49–F74 formed"}, {"state": "the path's end", "is": "a minimum", "energy_eV": -0.03, "lengths_Å": {"Ge49–F83": 1.76, "Ge41–H84": 1.53, "F83–H84": 2.46, "Ge49–Ge41": 3.76}, "stiff_vibrations_per_cm": [2087], "bonded_neighbours_Å": {"Ge41": "H84 1.53, Ge56 2.42, Ge36 2.43, Ge33 2.45", "Ge49": "F81 1.70, F73 1.74, F83 1.76, Ge42 2.44", "F83": "Ge49 1.76", "H84": "Ge41 1.53"}, "hirshfeld_charges_e": {"Ge41": 0.06, "Ge49": 0.51, "F83": -0.2, "H84": -0.07}, "gap_eV": {"r²SCAN+rVV10": 1.45, "HSE06-D3(BJ)": 1.84}, "dipole_e_Å": -1.85}]}, "structures": {"about": "Positions in Å of the reacting groups and the atoms that hold them, with the vacuum along +z. The minima and saddles are r²SCAN+rVV10's. The slab is periodic in its plane, so two bonded atoms may be printed a cell apart.", "the path's start": "Ge33 2.80 5.64 12.71; Ge36 5.69 2.87 12.52; Ge41 4.26 4.16 14.04; Ge42 7.14 7.05 14.05; Ge49 5.47 5.83 15.34; Ge56 3.35 2.26 15.26; F73 4.27 7.15 15.22; F74 8.54 8.42 16.91; F81 5.55 5.72 17.05; F83 2.46 5.19 16.23; H84 2.52 4.43 16.79", "the saddle": "Ge33 2.91 5.57 12.72; Ge36 5.63 2.88 12.54; Ge41 4.64 4.48 14.12; Ge42 7.17 7.07 13.94; Ge49 6.47 7.12 16.37; Ge56 3.47 2.55 15.14; F73 5.64 8.63 16.60; F74 8.26 8.07 16.68; F81 6.66 6.36 17.88; F83 4.36 6.32 16.59; H84 4.34 5.40 16.37", "the path's end": "Ge33 2.85 5.67 12.70; Ge36 5.66 2.79 12.46; Ge41 4.32 4.16 13.96; Ge42 7.19 7.15 14.01; Ge49 5.75 6.99 15.97; Ge56 3.38 2.35 15.27; F73 5.65 8.68 16.38; F74 8.52 8.28 16.87; F81 5.91 6.12 17.44; F83 4.07 6.75 15.53; H84 5.43 4.84 14.77"}, "run_times": ["search for the lowest product with the learned potential PET-MAD and D3(BJ), 2 runs (82 to 84 atoms): 152 to 266 s each on 16 vCPUs (AMD EPYC, Intel Xeon).", "relaxations with the learned potential PET-MAD and D3(BJ) (82 atoms): 136 s on 8 vCPUs (AMD EPYC).", "search for the step's paths with the learned potential PET-MAD and D3(BJ) (84 atoms): 2,036 s on 16 vCPUs (AMD EPYC).", "starts for a second search with the learned potential PET-MAD and D3(BJ) (84 atoms): 273 s on 8 vCPUs (AMD EPYC).", "searches for saddles and their ends with a learned potential, and not DFT (84 atoms): 59 s on one shared H100.", "single points on a second search's paths with the learned potential PET-MAD and D3(BJ) (84 atoms): 62 s on 4 vCPUs (AMD EPYC).", "first guesses at the step's saddles with the learned potential PET-MAD and D3(BJ) (84 atoms): 368 s on 16 vCPUs (AMD EPYC).", "relaxations with a learned potential, and not DFT (84 atoms): 27 s on one shared H100.", "checks of the proposed structures with the learned potential PET-MAD and D3(BJ) (84 atoms): 16 s on 8 vCPUs (AMD EPYC).", "single points of a molecule or a capped cluster in HSE06-D3(BJ), ωB97M-V, r²SCAN+rVV10, in a triple-zeta basis, in PySCF, 4 runs (23 to 25 atoms): 199 to 370 s each on 16 vCPUs (AMD EPYC).", "single points of a molecule or a capped cluster in HSE06-D3(BJ), ωB97M-V, r²SCAN+rVV10, in a triple-zeta basis, in PySCF (2 atoms): 10 s on 8 vCPUs (AMD EPYC)."]}